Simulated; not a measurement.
{"material": "amorphous SiO₂/largely crystalline HfO₂ with an oxide layer of 75% Ti and 25% Bi", "family": "dipole layers between amorphous silica and largely crystalline hafnia", "design": {"dopant": "Ti", "codopant": "Bi", "share": 25}, "added_cations_1e14_per_cm2": {"Bi": 1.81, "Ti": 5.44}, "method": "Learned potentials made this structure. NEP89 quenched the two films, and PET-MAD relaxed them, and then, with every mass set to 25 u, melted the middle of the stack at 5000 K, held it at 3200 K for 4.5 ps, cooled it to 1400 K in 9 ps and then to 100 K, and relaxed it. r²SCAN at 500 eV (PAW, Γ point, dipole correction) then relaxed it for up to 12 steps, towards 0.12 eV/Å. Atoms tagged 0 stayed where the potentials put them, and those tagged 2 moved as one body. The undoped stacks' and crystalline oxides' values were calculated beforehand in the DFT code, with the same PAW files. A threshold shift is the vacuum step of a blank, which is the same stack with a layer of HfO₂, less this stack's.", "check_against_measurements": "This method missed its check: for six elements, differences between mean shifts were 0.32 V off, where 0.25 was allowed and predicting no change gives 0.44. That supports a large change's direction, and not its size. The other quantities are unchecked. No measured shift was compared for Bi. Measured with Ti alone, in other stacks: about +0.25 V for 1 nm of its oxide (Maeng et al., Applied Physics Letters 96, 082905, 2010).", "limits": "There is no silicon channel, gate metal or fixed charge, and the layer was put at the interface by hand. The potentials have no explicit long-range electrostatics. PET-MAD's energies favour large dipoles more than r²SCAN's do, so it probably exaggerates differences between layers. The slab's free faces can set its gap. The melt's height is fixed by an assumed volume for each oxide, which the added thickness mostly repeats.", "note": "This is one small glass. Its step scatters from glass to glass by 0.6 to 1.2 V, depending on the layer, so only the mean of many is a prediction. A state's shares are as the DFT code divides it among the atoms, and another division would give other shares.", "zero_of_the_shifts": "The blank only adds HfO₂ to HfO₂, which should shift nothing, yet its vacuum step lies 0.26 ± 0.05 V from that of the stack with no layer, for an unknown cause. So the zero of these shifts is unsure by about that much, and those from the blank were mostly more negative than the measured ones.", "threshold_shift_of_all_cells_V": {"mean": -0.28, "standard_error": 0.057, "cells": 126, "mean_from_the_stack_with_no_layer": -0.018}, "r2SCAN": {"vacuum_step_hafnia_less_silica_eV": -0.538, "slab_gap_eV": 2.641, "highest_filled_state_shares": {"O": 0.95, "Si": 0.0, "Hf": 0.05, "Ti": 0.0, "Bi": 0.0}, "lowest_empty_state_shares": {"O": 0.26, "Si": 0.01, "Hf": 0.02, "Ti": 0.55, "Bi": 0.17}, "threshold_shift_V": -0.552, "largest_force_left_eV_per_angstrom": 0.108, "dopants": {"Bi": {"effective_coordination_number": 3.35, "oxygen_bond_angstrom": 2.158, "share_of_its_oxygens_on_Si": 0.14, "share_of_its_oxygens_on_Hf": 0.71}, "Ti": {"effective_coordination_number": 4.15, "oxygen_bond_angstrom": 1.85, "share_of_its_oxygens_on_Si": 0.17, "share_of_its_oxygens_on_Hf": 0.67}}, "Si_O_Si_bridges": 44, "oxygens_on_one_Si": 8, "O_O_bonds": 0}, "structure_from_the_learned_potentials": {"cell_angstrom": [10.5, 10.5, 29.0], "elements": "O O O Si O O Si Si O O O O O O Si O O Si Si O O O Si O O Si Si Si Si O O O Si Si O O O O O O O O O Si O Si O O O O O O Si Si Si O Si O Si O Si O O Si O Si Si O O O O O O O Hf Hf O O O Hf O O O Hf O Hf Hf O O O O Hf O Hf O O Hf O Hf O Hf O O Hf O Hf O O O O O O Hf O O O O Hf Hf Hf O O O O O Hf O Hf O O O Hf Hf Hf O O Hf O Hf O O O O O Ti O Ti O O Ti O Ti Ti O O O O O Bi O O Ti O O O O Bi", "tags": "01010100010011000111100111110000001010000111001100110011100000001111001121211112211112222111111121111222212212222111221122211112121121122122112111111111111111111111111", "positions_angstrom": [[1.491, 1.993, 8.663], [2.143, 4.179, 10.057], [9.067, 2.102, 5.157], [6.296, 9.483, 10.556], [9.126, 8.83, 7.315], [2.084, 6.183, 11.859], [10.117, 4.784, 8.039], [3.852, 3.66, 6.326], [1.049, 8.034, 7.381], [5.446, 8.337, 9.853], [8.272, 7.332, 5.314], [5.706, 0.946, 7.884], [7.283, 2.064, 9.714], [0.276, 10.27, 8.299], [5.2, 6.271, 6.941], [8.322, 10.027, 5.119], [3.523, 3.583, 7.886], [0.549, 0.903, 9.367], [2.56, 4.686, 11.54], [7.134, 5.103, 10.542], [9.637, 9.291, 12.066], [2.605, 4.09, 5.414], [10.39, 8.672, 8.317], [1.089, 0.087, 10.672], [1.544, 8.609, 12.144], [8.478, 2.006, 10.825], [8.299, 9.955, 12.607], [8.736, 4.905, 10.88], [1.323, 4.971, 5.788], [8.034, 4.657, 5.511], [4.728, 7.453, 5.935], [4.507, 6.543, 8.388], [7.152, 0.854, 8.635], [3.943, 8.838, 6.231], [2.912, 7.86, 10.077], [4.949, 4.838, 6.236], [9.789, 4.848, 9.627], [9.481, 3.463, 7.335], [6.614, 1.457, 5.438], [8.233, 0.871, 7.416], [0.058, 4.29, 5.049], [7.401, 9.986, 9.476], [1.753, 6.895, 17.593], [4.107, 7.955, 9.024], [1.112, 4.947, 7.416], [1.286, 8.006, 5.769], [9.754, 1.654, 9.941], [3.728, 2.141, 10.133], [4.82, 10.1, 5.804], [6.773, 6.34, 7.202], [8.696, 3.41, 11.569], [10.444, 8.236, 9.872], [9.26, 3.594, 5.718], [5.319, 1.043, 6.294], [2.728, 2.967, 9.151], [3.149, 0.759, 19.707], [4.525, 1.506, 11.386], [9.29, 6.03, 7.399], [9.034, 8.709, 5.69], [0.013, 8.662, 5.041], [8.076, 6.075, 6.318], [2.578, 8.879, 5.38], [1.52, 6.485, 5.291], [8.101, 0.973, 5.793], [7.065, 9.062, 11.941], [2.73, 7.621, 11.66], [0.429, 9.184, 11.144], [3.985, 8.13, 12.534], [3.565, 8.89, 7.81], [4.25, 2.17, 5.898], [5.331, 0.218, 10.848], [8.157, 0.96, 12.024], [6.886, 5.395, 23.253], [7.446, 3.986, 20.19], [4.174, 5.632, 23.353], [4.418, 9.554, 19.661], [1.68, 9.542, 17.263], [5.008, 10.09, 17.662], [3.174, 4.522, 17.694], [4.29, 1.729, 23.392], [8.198, 0.28, 23.395], [4.091, 8.353, 15.487], [4.78, 2.676, 18.462], [0.509, 8.497, 18.649], [4.196, 4.835, 11.559], [6.955, 7.322, 22.566], [1.391, 3.588, 21.784], [5.252, 7.345, 23.786], [10.471, 3.512, 23.372], [9.761, 6.924, 18.497], [7.12, 8.318, 16.194], [10.439, 5.979, 16.542], [10.104, 0.806, 16.135], [3.724, 9.766, 13.636], [8.387, 1.273, 21.023], [1.477, 1.794, 14.522], [9.548, 9.102, 23.188], [1.566, 7.108, 20.076], [2.96, 6.061, 19.027], [9.656, 4.511, 17.935], [9.664, 2.709, 17.035], [8.014, 8.08, 23.959], [8.301, 6.205, 21.422], [9.164, 5.132, 22.946], [5.681, 1.979, 21.959], [2.093, 8.026, 15.86], [2.704, 2.139, 22.311], [4.884, 5.419, 21.538], [0.676, 10.01, 20.0], [2.319, 5.045, 22.79], [2.968, 0.021, 23.552], [8.473, 9.036, 21.478], [6.376, 3.901, 21.804], [2.348, 4.093, 20.041], [7.26, 5.74, 18.184], [3.248, 9.344, 21.278], [10.247, 6.792, 23.432], [4.163, 8.959, 23.022], [8.827, 9.525, 16.238], [9.693, 0.839, 19.546], [4.621, 3.679, 23.867], [5.482, 0.04, 23.512], [8.009, 3.319, 22.851], [8.268, 1.788, 18.326], [4.166, 7.62, 19.063], [8.701, 5.445, 19.559], [7.149, 0.365, 16.408], [9.375, 1.824, 22.729], [3.356, 3.846, 14.988], [0.196, 0.374, 23.34], [2.582, 1.794, 16.881], [2.743, 2.449, 18.786], [6.818, 0.139, 21.887], [6.238, 1.333, 18.095], [9.336, 9.719, 18.23], [2.867, 7.372, 23.248], [1.677, 0.243, 21.819], [10.283, 8.115, 16.159], [1.283, 6.85, 22.041], [5.788, 8.793, 21.619], [0.365, 1.845, 21.175], [10.447, 5.056, 21.249], [0.825, 8.818, 22.155], [8.621, 5.892, 15.484], [4.33, 3.703, 16.491], [7.852, 3.258, 16.168], [1.486, 0.65, 16.004], [6.098, 0.236, 19.836], [5.612, 2.575, 11.996], [5.916, 4.391, 11.767], [5.592, 4.971, 16.134], [7.318, 5.026, 16.585], [1.67, 3.543, 14.454], [9.191, 5.954, 12.024], [0.468, 2.072, 18.511], [5.43, 10.326, 14.494], [8.328, 9.939, 14.196], [0.291, 3.96, 15.736], [7.924, 6.67, 13.537], [6.595, 5.073, 13.284], [5.355, 2.133, 16.162], [5.625, 9.295, 16.11], [1.813, 3.791, 12.64], [2.034, 9.779, 14.721], [3.6, 0.907, 12.557], [1.354, 6.354, 15.107], [6.784, 1.696, 14.739]]}, "structure_after_r2SCAN": {"cell_angstrom": [10.5, 10.5, 29.0], "elements": "O O O Si O O Si Si O O O O O O Si O O Si Si O O O Si O O Si Si Si Si O O O Si Si O O O O O O O O O Si O Si O O O O O O Si Si Si O Si O Si O Si O O Si O Si Si O O O O O O O Hf Hf O O O Hf O O O Hf O Hf Hf O O O O Hf O Hf O O Hf O Hf O Hf O O Hf O Hf O O O O O O Hf O O O O Hf Hf Hf O O O O O Hf O Hf O O O Hf Hf Hf O O Hf O Hf O O O O O Ti O Ti O O Ti O Ti Ti O O O O O Bi O O Ti O O O O Bi", "tags": "01010100010011000111100111110000001010000111001100110011100000001111001121211112211112222111111121111222212212222111221122211112121121122122112111111111111111111111111", "positions_angstrom": [[1.491, 1.993, 8.663], [2.082, 4.179, 10.026], [9.067, 2.102, 5.157], [6.263, 9.497, 10.534], [9.126, 8.83, 7.315], [1.959, 6.143, 11.842], [10.117, 4.784, 8.039], [3.852, 3.66, 6.326], [1.049, 8.034, 7.381], [5.397, 8.345, 9.866], [8.272, 7.332, 5.314], [5.706, 0.946, 7.884], [7.295, 2.063, 9.71], [0.278, 10.271, 8.294], [5.2, 6.271, 6.941], [8.322, 10.027, 5.119], [3.523, 3.583, 7.886], [0.552, 0.9, 9.369], [2.451, 4.643, 11.539], [7.061, 5.041, 10.527], [9.624, 9.326, 12.079], [2.605, 4.09, 5.414], [10.39, 8.672, 8.317], [1.1, 0.07, 10.66], [1.537, 8.598, 12.13], [8.482, 2.007, 10.833], [8.254, 9.959, 12.592], [8.669, 4.9, 10.868], [1.323, 4.971, 5.788], [8.034, 4.657, 5.511], [4.728, 7.453, 5.935], [4.507, 6.543, 8.388], [7.152, 0.854, 8.635], [3.943, 8.838, 6.231], [2.866, 7.796, 10.051], [4.949, 4.838, 6.236], [9.736, 4.854, 9.618], [9.481, 3.463, 7.335], [6.614, 1.457, 5.438], [8.233, 0.871, 7.416], [0.058, 4.29, 5.049], [7.38, 9.973, 9.452], [1.402, 6.785, 17.588], [4.078, 7.943, 9.025], [1.112, 4.947, 7.416], [1.286, 8.006, 5.769], [9.763, 1.643, 9.962], [3.69, 2.149, 10.142], [4.82, 10.1, 5.804], [6.773, 6.34, 7.202], [8.686, 3.413, 11.569], [10.422, 8.244, 9.875], [9.26, 3.594, 5.718], [5.319, 1.043, 6.294], [2.71, 2.977, 9.147], [2.789, 0.7, 19.592], [4.452, 1.469, 11.394], [9.29, 6.03, 7.399], [9.034, 8.709, 5.69], [0.013, 8.662, 5.041], [8.076, 6.075, 6.318], [2.578, 8.879, 5.38], [1.52, 6.485, 5.291], [8.101, 0.973, 5.793], [7.038, 9.065, 11.903], [2.677, 7.546, 11.632], [0.406, 9.191, 11.147], [3.929, 8.033, 12.517], [3.565, 8.89, 7.81], [4.25, 2.17, 5.898], [5.319, 0.249, 10.797], [8.128, 0.968, 12.025], [6.422, 5.331, 23.205], [6.99, 3.94, 20.144], [3.71, 5.568, 23.305], [4.026, 9.48, 19.626], [1.369, 9.457, 17.251], [4.695, 9.976, 17.609], [2.875, 4.473, 17.677], [3.826, 1.666, 23.345], [7.734, 0.217, 23.347], [3.81, 8.233, 15.444], [4.415, 2.594, 18.374], [0.143, 8.419, 18.62], [4.088, 4.804, 11.555], [6.491, 7.259, 22.519], [0.928, 3.524, 21.736], [4.788, 7.281, 23.738], [10.008, 3.448, 23.324], [9.402, 6.842, 18.508], [6.85, 8.201, 16.099], [10.158, 5.894, 16.533], [9.81, 0.714, 16.113], [3.457, 9.648, 13.603], [7.951, 1.195, 20.972], [1.167, 1.67, 14.428], [9.084, 9.039, 23.14], [1.205, 7.039, 20.054], [2.609, 5.967, 19.044], [9.263, 4.433, 17.879], [9.376, 2.638, 16.983], [7.55, 8.017, 23.912], [7.837, 6.141, 21.374], [8.7, 5.068, 22.899], [5.217, 1.915, 21.912], [1.82, 7.933, 15.874], [2.24, 2.075, 22.263], [4.42, 5.355, 21.49], [0.285, 9.956, 19.952], [1.856, 4.981, 22.742], [2.505, -0.043, 23.504], [8.009, 8.972, 21.43], [5.912, 3.837, 21.757], [1.924, 4.01, 19.998], [6.912, 5.667, 18.093], [2.81, 9.318, 21.218], [9.783, 6.728, 23.385], [3.699, 8.895, 22.974], [8.523, 9.437, 16.23], [9.281, 0.777, 19.512], [4.157, 3.616, 23.819], [5.018, -0.024, 23.465], [7.545, 3.255, 22.803], [7.912, 1.728, 18.25], [3.777, 7.551, 19.029], [8.302, 5.373, 19.533], [6.839, 0.246, 16.372], [8.911, 1.76, 22.682], [3.057, 3.696, 14.998], [-0.268, 0.311, 23.292], [2.219, 1.715, 16.824], [2.35, 2.381, 18.735], [6.354, 0.075, 21.839], [5.878, 1.233, 18.043], [8.964, 9.64, 18.21], [2.403, 7.309, 23.2], [1.213, 0.179, 21.771], [9.984, 8.037, 16.203], [0.82, 6.786, 21.993], [5.325, 8.73, 21.572], [-0.093, 1.788, 21.131], [9.984, 4.987, 21.183], [0.362, 8.755, 22.108], [8.37, 5.812, 15.431], [4.045, 3.614, 16.505], [7.599, 3.159, 16.025], [1.177, 0.535, 15.96], [5.685, 0.185, 19.795], [5.507, 2.542, 12.052], [5.816, 4.36, 11.75], [5.321, 4.836, 16.055], [7.044, 4.926, 16.511], [1.4, 3.407, 14.41], [9.083, 5.967, 12.009], [0.115, 2.006, 18.496], [5.144, 10.21, 14.478], [8.183, 9.882, 14.174], [0.053, 3.873, 15.729], [7.792, 6.672, 13.514], [6.451, 5.082, 13.251], [5.08, 2.039, 16.134], [5.337, 9.175, 16.07], [1.695, 3.719, 12.6], [1.767, 9.666, 14.699], [3.498, 0.788, 12.497], [1.032, 6.323, 15.077], [6.504, 1.607, 14.708]]}, "run_times": ["melt and quench of 2 cells with the learned potential PET-MAD, 64 runs (167 atoms): 2,158 to 6,281 s each on 4 vCPUs (AMD EPYC, Intel Xeon).", "r²SCAN relaxation, 128 runs (167 atoms): 103 to 1,185 s each on 16 vCPUs (AMD EPYC, Intel Xeon).", "HSE06 single point, 4 runs (167 atoms): 488 to 725 s each on 16 vCPUs (AMD EPYC, Intel Xeon)."]}